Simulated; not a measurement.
{"formula": "Cu3Ga3Te4Se2", "space_group": "C2", "property": "point defect", "of": {"defect": "interstitial H"}, "method": {"name": "HSE06 supercell at one k-point, with the atoms held where r²SCAN+rVV10 left them after a search in PBEsol, and corrected for its size", "program": "VASP 6.6.1, with our DFT code for the band gap and the permittivities, and pydefect 0.10.1 for the correction", "known_error": "Hydrogen's levels were 0.09 eV from measured ones on average in eight semiconductors."}, "notes": ["Charges from +1 to −1 were calculated, in a supercell of 96 atoms whose images lie 11.7 Å apart. There, at one mean-value k-point, away from Γ, VASP relaxed 13 defect structures with PBEsol, and then, with r²SCAN+rVV10, the best at each charge that the defect held. A relaxation stops, often at its first step in the second functional, once it is predicted to gain under 4 meV more in the first or 8 meV in the second, and that gain is counted. One that runs out of steps may have up to 50 meV left. The size correction (after Kumagai and Oba) uses a static permittivity of 12.6 to 13.5 by axis.", "Only its likeliest places were calculated, so a lower one may have been missed. Only the nearest neighbours are listed, so longer bonds may be left out.", "The remaining notes are on the crystal's structure and ground state.", "r²SCAN+rVV10 puts Cu's and Ag's filled d levels too high, so such a compound's gap is typically 0.6 to 1.1 eV too narrow, and can close.", "With spin–orbit coupling a gap in r²SCAN+rVV10 is usually too narrow, so it needn't be nearer the real one than the gap without."], "caution": "The crystal's structure or ground state is in some doubt; see the notes after the results.", "values": {"host_band_gap_eV": 1.31, "stable_charges": [1, -1], "transition_levels": [{"charges": "+1/-1", "above_valence_band_eV": 0.69, "below_conduction_band_eV": 0.62}]}, "structure": {"cell": {"a": 35.382, "b": 5.875, "c": 5.86, "beta": 99.27}, "sites": [["Cu", "4c", 0.0363, 0, 0.2854], ["Cu", "4c", 0.1253, 0.5145, 0.3844], ["Cu", "4c", 0.2057, 0.5201, 0.9399], ["Ga", "4c", 0.0385, 0.498, 0.7887], ["Ga", "4c", 0.1246, 0.9961, 0.865], ["Ga", "4c", 0.2066, 0.9907, 0.4686], ["Te", "4c", 0.0812, 0.2501, 0.5629], ["Te", "4c", 0.0811, 0.7529, 0.0913], ["Te", "4c", 0.1663, 0.2633, 0.1652], ["Te", "4c", 0.2499, 0.2538, 0.7637], ["Se", "2a", 0, 0.2501, 0], ["Se", "2b", 0, 0.7478, 0.5], ["Se", "4c", 0.1649, 0.7494, 0.6637]], "relaxed_in": "r²SCAN+rVV10", "starting_structure": "a calculated one from the Materials Project"}, "ground_state": {"method": "r²SCAN+rVV10", "program": "our DFT code", "energy_above_hull_meV_per_atom": 17, "magnetic_order": "none"}, "notes_on_the_results": {"notes": ["VASP then ran HSE06 on two of the defect's structures and on the perfect cell, with the atoms held. Those are the states that were stable in r²SCAN or might become so, and the hybrid hasn't tested any other charge. The valence-band top is the perfect cell's highest level, moved by r²SCAN's step from its k-point to the true top, and the gap of 1.3 eV is HSE06's by our DFT code. These values leave out spin–orbit coupling, which narrows the ground state's gap by 0.13 eV.", "As the Fermi level rises through the gap, the defect's charge goes from +1 to −1. (+1/−1) lies 0.69 eV above the valence-band top and 0.62 eV below the conduction-band bottom. It takes more than one electron at once (negative U), and there the charge 0 lies 0.61 eV higher by a hydrogen-like estimate.", "Counting from the valence-band top, the study from r²SCAN+rVV10's energies, in the same gap, has (+1/−1) at 0.65 eV.", "At a charge of +1, it has 1 Se at 1.56 Å and 1 Cu at 1.87 Å. At a charge of −1, it has 2 Ga at 1.78 Å.", "The remaining notes are on the crystal's structure and ground state.", "The ground state's band edges weren't searched for again with spin–orbit coupling, so its gap with that may be too wide."]}, "run_times": {"this_property": ["Our DFT code, r²SCAN single point (24 atoms, 20 k-points): 29 s on 4 vCPUs (AMD EPYC 9R45).", "Our DFT code, r²SCAN single point (24 atoms, 80 k-points): 26 s on 16 vCPUs (AMD EPYC).", "Our DFT code, r²SCAN single point with band energies, 3 runs (24 atoms): from 54 s (35 k-points, bands at 4 k-points) to 5.1 min (42 k-points, bands at 62 k-points) on 4 vCPUs (Intel Xeon), summing to 7.1 min.", "Our DFT code, HSE06 single point with band energies (24 atoms, 25 k-points, bands at 1 k-point): 7.7 min on 32 vCPUs (Intel Xeon).", "Our DFT code, r²SCAN DFPT Γ-point phonons, permittivity and Born charges with their ground state (24 atoms, 80 k-points, further k-points of its own for the field's response): 12 min on 16 vCPUs (AMD EPYC).", "pydefect, finite-size charge corrections, 15 runs: 1 to 3 s each on 4 vCPUs, summing to 28 s.", "Its runs, timed or not, include those on the perfect crystal, and the semilocal search for the defect's structures."]}}